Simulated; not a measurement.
{"material": "amorphous Zr₇₈Al₁₃Ta₉", "family": "amorphous metals", "design": {"base": "Zr", "second": "Al", "second_percent": 13, "third": "Ta", "third_percent": 9, "fourth": null, "fourth_percent": 0}, "nominal_atomic_percent": {"Al": 13.0, "Ta": 9.0, "Zr": 78.0}, "method": "One cell of this glass, which learned potentials quenched from the melt and DFT then relaxed. One cell's values scatter about the glass's. So fast a quench leaves more disorder than a real glass has, and the composition may really crystallise or unmix. VASP then calculated the cells in r²SCAN at one k-point, without spin. A cell counts as relaxed if no force is over 0.15 eV/Å. For the moduli, our DFT code relaxed the atoms of this cell further, to a tolerance of 0.01 eV/Å, in r²SCAN at one k-point, at VASP's volume and with spin treated as in VASP. Atoms moved by up to 0.94 Å, so the moduli are of a slightly different structure from the other values'. Our DFT code then relaxed the atoms again under each of six strains, at ±1%. A cell gives no moduli if an atom then moves by over 0.15 Å. One k-point is coarse for a metal, so a finer mesh could move the moduli either way. The moduli are Voigt's averages, an upper bound. Neighbours are counted within the mean of their solid-angle shells, and their means are over the atoms. The mean bond length averages each kind of bond's median. The formation energy is from the elements' crystals and molecules, whose runs had their own cutoff and k-meshes, with no correction.", "check_against_measurements": {"summary": "Against measurements on amorphous metals, this method's mean error, and its root-mean-square error in a change, were: density 3% high and 9% (31 cases); Young's modulus 9% low and 17% (58 cases, and 2 with no value). Over amorphous materials of all sorts, they were 1% high and 2% for 50 bond lengths, and 1% high and 13% for 53 coordination numbers. No formation energy or thermal conductivity was compared. Magnetisations were compared almost only for alloys rich in Fe, Co and Ni. The spins start parallel, so a dilute alloy can keep a moment here and really be no ferromagnet, as Co₄₅Y₅₅ did, with 0.12 T. Moduli for which DFT relaxed the atoms under strain, as here, weren't compared with measurements. In those that were, a learned potential proposed how the atoms shift, which relaxes them less fully, and so gives stiffer values. So this record's method is probably further below measured moduli, on average, than that comparison shows.", "properties": {"density": {"bar": "missed, with an error in a change of 9%, against a bar of 5.5% and 80% for predicting no change", "least_change_taken_as_resolved": "10%"}, "Young's modulus": {"bar": "unchecked", "least_change_taken_as_resolved": "22%"}}}, "atoms_in_the_cell": {"Al": 13, "Ta": 9, "Zr": 78}, "density_g_per_cm3": 6.886, "youngs_modulus_gpa": 68.827, "mean_coordination": 12.1, "mean_bond_length_angstrom": 3.132, "formation_energy_ev_per_atom": 0.01, "bulk_modulus_gpa": 97.871, "shear_modulus_gpa": 24.887, "failures": [], "structure_from_the_learned_potential": {"cubic_cell_side_angstrom": 13.005, "positions_angstrom": {"Al": [[12.885, 1.772, 8.677], [3.851, 6.946, 5.304], [6.97, 1.367, 9.531], [8.082, 5.379, 6.157], [4.739, 0.062, 10.296], [6.436, 0.263, 5.023], [10.704, 1.423, 0.956], [4.45, 5.584, 9.133], [0.898, 8.061, 1.749], [7.484, 9.668, 8.041], [0.611, 12.252, 10.802], [6.194, 5.092, 1.836], [8.997, 8.869, 10.686]], "Ta": [[12.658, 6.258, 12.462], [8.822, 7.114, 8.303], [2.435, 4.293, 5.761], [10.753, 3.416, 2.693], [11.766, 8.486, 3.742], [2.958, 9.16, 6.923], [6.539, 12.341, 7.696], [6.054, 9.317, 2.05], [3.678, 8.126, 9.628]], "Zr": [[0.34, 0.044, 0.58], [2.148, 12.703, 3.439], [9.163, 0.968, 3.665], [4.638, 3.102, 10.427], [1.15, 6.745, 4.439], [2.221, 2.266, 2.206], [5.844, 7.427, 7.318], [5.162, 4.546, 6.495], [9.685, 6.003, 10.727], [11.724, 6.55, 8.381], [12.359, 4.15, 10.352], [7.747, 11.539, 2.918], [9.6, 0.207, 9.08], [8.921, 5.644, 3.021], [4.805, 10.468, 8.774], [10.722, 11.191, 11.197], [5.646, 1.377, 2.266], [6.935, 3.346, 4.219], [12.837, 8.707, 6.467], [0.225, 10.727, 2.728], [11.829, 8.346, 10.587], [2.066, 7.971, 11.962], [10.931, 11.055, 4.797], [3.084, 10.926, 11.268], [8.317, 10.071, 0.187], [4.796, 11.674, 3.113], [0.229, 10.084, 12.657], [8.603, 0.022, 12.709], [10.635, 11.466, 1.568], [11.029, 6.212, 5.388], [11.954, 5.98, 2.321], [0.337, 3.704, 3.998], [12.222, 11.951, 8.301], [8.977, 8.749, 2.846], [1.9, 5.415, 1.142], [9.055, 2.706, 10.982], [3.89, 4.667, 3.435], [7.639, 7.167, 0.465], [12.922, 4.237, 6.977], [6.481, 6.921, 4.109], [3.85, 11.982, 6.031], [5.977, 9.883, 5.335], [6.648, 7.411, 10.155], [1.75, 1.981, 11.169], [3.02, 10.171, 1.088], [5.368, 9.075, 12.082], [7.184, 4.609, 12.092], [2.031, 6.525, 7.767], [12.949, 3.251, 0.397], [2.33, 12.765, 8.575], [6.218, 1.575, 12.285], [10.153, 3.42, 5.303], [8.132, 2.86, 1.389], [8.948, 8.491, 5.796], [10.199, 3.769, 8.29], [2.094, 5.204, 10.853], [1.221, 1.368, 6.081], [3.389, 0.362, 0.18], [4.023, 1.976, 4.798], [2.473, 3.319, 8.385], [4.043, 7.34, 2.117], [11.617, 1.221, 11.244], [7.213, 4.497, 8.897], [0.927, 11.34, 5.926], [10.367, 9.734, 8.227], [1.176, 9.723, 9.158], [4.665, 6.149, 12.149], [7.952, 1.991, 6.893], [10.297, 4.576, 0.148], [4.83, 1.615, 7.62], [2.831, 9.502, 4.141], [4.126, 3.491, 0.391], [12.258, 0.839, 3.422], [5.694, 11.722, 0.135], [10.902, 8.269, 0.562], [11.072, 0.945, 6.42], [8.714, 11.802, 6.249], [7.362, 11.409, 10.443]]}}, "structure_relaxed_by_dft": {"cubic_cell_side_angstrom": 12.992, "positions_angstrom": {"Al": [[12.881, 1.593, 8.753], [3.672, 6.773, 5.137], [6.971, 1.273, 9.657], [7.792, 5.908, 6.0], [4.733, 0.02, 10.348], [6.475, 0.175, 4.997], [10.855, 1.606, 1.273], [4.495, 5.57, 9.06], [0.926, 8.01, 1.742], [7.341, 9.664, 7.934], [0.506, 12.273, 10.644], [6.248, 5.118, 1.749], [9.105, 8.757, 10.882]], "Ta": [[12.761, 6.322, 12.492], [9.001, 7.154, 8.229], [2.315, 4.253, 5.611], [10.426, 3.52, 3.218], [11.584, 8.445, 3.707], [2.773, 9.005, 6.606], [6.347, 12.368, 7.726], [5.929, 9.312, 1.995], [3.664, 8.075, 9.582]], "Zr": [[0.333, 12.975, 0.641], [2.172, 12.555, 3.357], [9.087, 1.137, 3.87], [4.928, 3.211, 10.459], [0.983, 6.848, 4.524], [2.526, 2.161, 2.359], [5.588, 7.582, 7.129], [5.103, 4.6, 6.447], [9.9, 5.994, 10.723], [11.8, 6.242, 8.311], [12.565, 4.076, 10.494], [7.826, 11.671, 2.825], [9.698, 0.266, 9.145], [8.914, 5.809, 2.859], [4.67, 10.373, 8.686], [10.714, 11.195, 11.27], [5.718, 1.463, 2.356], [6.96, 3.47, 4.292], [12.291, 8.778, 6.555], [0.195, 10.613, 2.8], [12.0, 8.333, 10.411], [2.105, 7.932, 12.002], [10.758, 10.996, 4.805], [2.931, 10.862, 11.165], [8.289, 10.188, 0.187], [4.83, 11.776, 3.022], [0.152, 10.054, 12.664], [8.635, 0.092, 12.859], [10.704, 11.426, 1.585], [10.86, 6.195, 5.328], [11.98, 5.934, 2.335], [0.259, 3.356, 3.644], [12.148, 11.787, 8.029], [8.938, 8.829, 2.732], [1.9, 5.307, 1.474], [8.977, 2.646, 11.138], [4.073, 4.494, 3.427], [7.574, 7.272, 0.332], [12.682, 3.94, 6.564], [6.294, 7.131, 3.927], [3.839, 11.827, 5.995], [6.24, 10.154, 5.225], [6.709, 7.45, 9.986], [2.02, 1.869, 10.938], [2.952, 10.218, 1.051], [5.299, 9.099, 11.925], [7.372, 4.677, 12.067], [1.978, 6.547, 7.672], [0.327, 3.123, 0.358], [2.399, 12.697, 8.496], [6.243, 1.548, 12.399], [9.567, 3.649, 5.935], [8.181, 2.91, 1.457], [8.926, 8.582, 5.721], [10.424, 3.419, 8.711], [2.239, 5.135, 10.984], [1.302, 1.338, 6.051], [3.39, 0.329, 0.154], [4.151, 1.887, 4.991], [2.206, 3.519, 8.399], [3.966, 7.187, 1.979], [11.622, 1.273, 11.476], [7.418, 4.562, 8.65], [0.894, 11.231, 5.745], [10.06, 9.953, 8.463], [1.302, 9.724, 8.918], [4.833, 6.189, 12.086], [7.68, 1.893, 7.006], [10.502, 4.485, 0.222], [4.669, 1.798, 7.861], [3.282, 9.406, 4.001], [4.167, 3.538, 0.335], [12.256, 0.438, 3.601], [5.643, 11.658, 0.048], [10.792, 8.178, 0.442], [11.165, 1.128, 6.312], [8.78, 12.063, 6.403], [7.451, 11.374, 10.395]]}}, "run_times": ["tight r²SCAN relaxation in our DFT code, 6 runs (100 atoms): 39 to 162 s each on 16 vCPUs (AMD EPYC, Intel Xeon).", "r²SCAN relaxations in our DFT code at a strain of each sign, 21 runs (100 atoms): 62 to 265 s each on 16 vCPUs (AMD EPYC, Intel Xeon)."]}